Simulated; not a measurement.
{"formula": "ZnNiFe4O8", "space_group": "R3m", "property": "Bader charges", "method": {"name": "r²SCAN+U (U = 2.4 eV on Ni and 2.5 eV on Fe), with Bader's analysis of the density", "program": "our DFT code", "known_error": "In our tests on over 100 crystals, our DFT code's and VASP's mean charges of an element differed by 0.01 e in the median, and by about 0.3 e at most, in perchlorates, where our DFT code's match a calculation with all the electrons."}, "notes": ["Sites are numbered by element in the order of the structure's list, and are given only where an element's atoms differ by 0.05 e or more.", "A Bader charge is not an oxidation state: in a salt it's usually smaller, and in an alloy it also counts how the atoms share the space.", "Our own script averages the atoms' charges, and gives any maximum of the density on a bond between two like atoms of a non-metal or metalloid to those atoms.", "The remaining notes are on the crystal's structure and ground state.", "In our tests on oxides, the gap in r²SCAN with a U missed measured ones by 0.5 eV on average, and was about as often too wide as too narrow.", "r²SCAN+U can choose the wrong magnetic order, or give one to a crystal that really has none."], "caution": "The crystal's structure or ground state is in some doubt; see the notes after the results.", "structure": {"cell": {"a": 5.96, "c": 14.467}, "sites": [["Zn", "3a", 0, 0, 0], ["Ni", "3a", 0, 0, 0.3773], ["Fe", "3a", 0, 0, 0.7553], ["Fe", "9b", 0.1647, 0.8353, 0.2118], ["O", "3a", 0, 0, 0.136], ["O", "3a", 0, 0, 0.6223], ["O", "9b", 0.1596, 0.8404, 0.4655], ["O", "9b", 0.1783, 0.8217, 0.9555]], "relaxed_in": "r²SCAN+U (U = 2.4 eV on Ni and 2.5 eV on Fe)", "starting_structure": "a calculated one from the Materials Project"}, "values": {"mean_charges_e": {"Zn": 1.34, "Ni": 1.32, "Fe": 1.9, "O": -1.28}, "charges_of_unlike_sites_e": {"Fe1": 1.84, "Fe2": 1.92}, "mean_basin_volumes_Å3": {"Zn": 10.5, "Ni": 8.5, "Fe": 8.0, "O": 12.2}}, "ground_state": {"method": "r²SCAN+U", "program": "our DFT code", "energy_above_hull_meV_per_atom": 8, "magnetic_order": "ferrimagnetic"}, "notes_on_the_results": {"notes": ["The remaining notes are on the crystal's structure and ground state.", "Learned potentials relaxed some other structures of this formula and put them higher, and DFT didn't calculate them, so one may still be lower."]}, "run_times": {"this_property": ["Our DFT code, r²SCAN+U single point with Bader charges (14 atoms, 7×7×7 k-mesh, spin-polarised): 35 s on 16 vCPUs (AMD EPYC)."]}}